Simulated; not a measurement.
{"formula": "LaPtGa", "space_group": "P6_3/mmc", "property": "electric field gradients and quadrupole couplings", "method": {"name": "r²SCAN", "program": "dft", "known_error": "These runs use's own PAW data, which differ from the ground state's."}, "notes": ["The gradients are for atoms at rest. Vzz is the tensor's principal value of largest size. A coupling is the size of eQVzz/h, for the isotope's tabulated quadrupole moment Q (Stone, IAEA, INDC(NDS)-0833, 2021).", "Spin–orbit coupling is left out, which can move the gradients at and beside Pt. In our tests it moved some heavy elements' by next to nothing, and Bi's in Bi₂Se₃ by over half.", "We haven't compared a gradient at Pt with measurement, so the known error doesn't cover it."], "caution": "Some of these results are doubtful; see the notes after them.", "structure": {"cell": {"a": 4.452, "c": 7.955}, "sites": [["La", "2a", 0, 0, 0], ["Pt", "2c", "1/3", "2/3", 0.25], ["Ga", "2d", "1/3", "2/3", 0.75]], "relaxed_in": "r²SCAN", "starting_structure": "a calculated one from the Alexandria database"}, "values": {"sites": {"La": {"Vzz_1e21_V_per_m2": -7.32, "asymmetry": 0.0, "isotope": "139La", "quadrupole_coupling_size_MHz": 36.5, "highest_NQR_line_MHz": 7.81}, "Pt": {"Vzz_1e21_V_per_m2": 39.3, "asymmetry": 0.0, "Vzz_axis": "along c"}, "Ga": {"Vzz_1e21_V_per_m2": 15.7, "asymmetry": 0.0, "isotope": "69Ga", "quadrupole_coupling_size_MHz": 65.0, "highest_NQR_line_MHz": 32.5}}}, "ground_state": {"method": "r²SCAN", "program": "dft", "energy_above_hull_meV_per_atom": 27, "magnetic_order": "none"}, "notes_on_the_results": {"notes": ["By Löwdin's projections in the DFT code, Pt's d orbitals hold 8.97 electrons, and dxy + dx²−y² − (dxz + dyz)/2 − dz² is −0.07, with z along the axis of Vzz. These counts move charge from anions to cations, so they compare only between sites with like neighbours, and to about 0.03 electron. A positive imbalance makes Vzz more positive, but uneven p orbitals, which aren't counted, often outweigh it.", "The gradient at Pt is what is left of large parts that cancel.", "At La and Ga, a coarser mesh of k-points may change the gradient by up to a quarter, or by 0.04 × 10²¹ V/m² where it is small.", "The remaining notes are on the crystal's structure and ground state.", "The crystal lies 27 meV per atom above another structure of this formula, one from the Materials Project in space group Pnma."]}, "run_times": {"this_property": ["r²SCAN single point with electric field gradients (6 atoms, 3,564 k-points): 31 s on 4 vCPUs (Intel Xeon).", "r²SCAN single point with electric field gradients on a coarser k-mesh as a check (6 atoms, 1,568 k-points): 12 s on 4 vCPUs (Intel Xeon).", "r²SCAN single point (6 atoms, 726 k-points): 18 s on 4 vCPUs (Intel Xeon).", "Together these used 4.1 vCPU-minutes."]}}